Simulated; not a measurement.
{"formula": "Ni2Sc2O7", "space_group": "Fd-3m", "property": "surface energy and band edges", "of": {"face": "(3 3 1)", "terminations": ["half a plane of O, with O at 0.20 Å beneath it as cut", "half a plane of O, with O at 0.35 Å beneath it as cut"]}, "method": {"name": "r²SCAN+U (U = 2.4 eV on Ni) on a slab", "program": "dft"}, "notes": ["The cut leaves half of one plane on each side, and a face that ends in a whole plane can have very different values.", "The cut breaks 14.4 Sc–O (2.05 to 2.29 Å) and 9.2 Ni–O (1.85 Å) bonds per nm², for the two new faces together.", "The slab's two sides differ, so its energy and stress are their means, and any pair of numbers is in the order of the terminations.", "With a U, the d or f electrons at a face may have several states, and no other was sought.", "The slab is bare and stoichiometric. A learned potential (PET-OMat) chose its cut.", "The remaining notes are on the crystal's structure and ground state.", "In a compound of low-spin Fe, Co or Ni without moments, the gap in r²SCAN+U can be too wide as well as too narrow."], "caution": "Some of these results are doubtful; see the notes after them.", "values": {"mean_surface_energy_J_per_m2": null, "ionisation_energy_eV": null, "electron_affinity_eV": null}, "structure": {"origin_choice": 2, "cell": {"a": 9.452}, "sites": [["Ni", "16c", 0, 0, 0], ["Sc", "16d", 0.5, 0.5, 0.5], ["O", "8b", 0.375, 0.375, 0.375], ["O", "48f", 0.3351, 0.125, 0.125]], "relaxed_in": "r²SCAN+U (U = 2.4 eV on Ni)", "starting_structure": "a guess, made by putting other elements into another crystal's structure, and relaxing or resizing it with learned potentials", "slab": {"atoms": 176, "thickness_A": 17.3, "surface_cell": {"a": 6.68, "b": 14.95, "gamma": 77.1}}}, "ground_state": {"method": "r²SCAN+U", "program": "dft", "energy_above_hull_meV_per_atom": 43, "magnetic_order": "none"}, "notes_on_the_results": {"notes": ["As cut, the slab has an electric field inside, from a polar cut or from charge that passes between its sides, and it wasn't relaxed. Another termination of this face needn't have one. Such a field tilts a slab's levels, and makes its energy depend on its thickness. So its figures are unreliable, and none is given as a value."], "on_the_method": {"known_error": "None applies, since it gives no value."}}, "run_times": {"this_property": ["The learned potential PET-OMat, first guess at the structure, which DFT may not use (22 atoms): 14 s on 4 vCPUs (AMD EPYC).", "The learned potential PET-OMat, screening and relaxations of candidate slabs, 5 runs: from 1.7 min (at most 128 atoms, 1 face) to 11 min (at most 200 atoms, 2 faces) on 16 vCPUs (AMD EPYC), summing to 24 min.", "r²SCAN+U single point, 6 runs: from 12 s (22 atoms, 45 k-points) to 50 s (66 atoms, 9 k-points, cell with vacuum) on 4 vCPUs (AMD EPYC), summing to 3.2 min.", "r²SCAN+U single point, 17 runs: from 17 s (66 atoms, 9 k-points, cell with vacuum) to 17 min (176 atoms, 36 k-points, cell with vacuum) on 16 vCPUs (AMD EPYC), summing to 62 min.", "r²SCAN+U relaxation in a fixed cell, 5 runs (cell with vacuum): from 54 s (66 atoms, 9 k-points, 9 steps) to 4.2 min (110 atoms, 36 k-points, 6 steps) on 16 vCPUs (AMD EPYC), summing to 9.8 min.", "r²SCAN+U single point with band energies, 2 runs (cell with vacuum): 2.9 min (132 atoms, 15 k-points, bands at 14 k-points) and 5.4 min (110 atoms, 81 k-points, bands at 16 k-points) on 16 vCPUs (AMD EPYC).", "r²SCAN+U single point with band energies, 2 runs (22 atoms, bands at 1 k-point): 6 s (3×3×3 k-mesh) and 9 s (4×4×4 k-mesh) on 4 vCPUs (AMD EPYC).", "HSE06 single point, 3 runs: from 19 s (22 atoms, 4×4×4 k-mesh) to 4.1 min (88 atoms, 6 k-points, cell with vacuum) on 16 vCPUs (AMD EPYC), summing to 7.0 min.", "Together these used 30 vCPU-hours.", "These runs were for 6 cuts of its faces together."]}}